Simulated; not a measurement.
{"series": "recombinative desorption, as the site's atoms change (reaction: Cl* + H* → HCl(g); crystal: Si₀.₅Ge₀.₅; face: (001)-2×1; cover of the other sites: none; site: neighbouring atoms of two dimers in one row; strain: that of growth on Si)", "what_changes": "the site's atoms", "about": "These values are gathered from the members' own records, and the series may have further members that aren't given here. A pair of members is compared in the methods that have both. The methods disagree on it if two put it in opposite orders, each by more than any stated margin, and it's otherwise too close to tell if one is within that margin. Signs are counted likewise. A percentage is null where the mean size is within the margin. Agreement between methods doesn't show that they're right.", "quantities": [{"quantity": "the barrier from the lowest earlier minimum on the surface to the saddle, in eV", "methods_and_checks": ["Plane-wave PAW DFT on slabs in the DFT code, with no zero-point terms. A learned potential proposed the structures, r²SCAN+rVV10 converged them, and any other method is a single point on those. This sort of step missed our check against measurements. Against 6 measured barriers to the desorption of H₂ from Si, Ge and diamond, and of HCl and HBr from Ge, with zero-point terms added and the lowest of our mechanisms for each, r²SCAN+rVV10 was off by 0.33 eV on average (15% of their mean size), and too high in 4. On the same structures the error was 0.34 eV (15%) in HSE06-D3(BJ), 0.43 eV (19%) in rev-vdW-DF2, 0.49 eV (21%) in RPBE. Of 8 differences over 0.3 eV between those cases, r²SCAN+rVV10 had the right sign in 8, and was off by 0.63 eV (39%) on average. Most of the references rest on desorption peaks with an assumed prefactor, and are uncertain by about 15%. The largest misses, on diamond, are each for one mechanism. RPBE has no dispersion term, so can put a state that dispersion binds, as it does a large adsorbed molecule, far too high. The methods' agreement is therefore also counted without it."], "members": [{"member": "at neighbouring atoms of two dimers in one row (Ge–Cl and Ge–H)", "note": "Its own record lists a doubt. Its saddle is very loose, or another motion's.", "r²SCAN+rVV10": 1.39, "HSE06-D3(BJ)": 1.32, "rev-vdW-DF2": 1.15, "RPBE": 1.11}, {"member": "at neighbouring atoms of two dimers in one row (Si–Cl and Ge–H)", "note": "Its own record lists a doubt. Its saddle is very loose, or another motion's.", "r²SCAN+rVV10": 1.88, "HSE06-D3(BJ)": 1.74, "rev-vdW-DF2": 1.58, "RPBE": 1.55}, {"member": "at neighbouring atoms of two dimers in one row (Si–Cl and Si–H)", "note": "Its own record lists a doubt. Its saddle is very loose, or another motion's.", "r²SCAN+rVV10": 2.31, "HSE06-D3(BJ)": 2.2, "rev-vdW-DF2": 2.1, "RPBE": 2.07}], "agreement": {"margin": 0.03, "all methods but RPBE": {"on_each_member's_sign": {"agree": 3, "disagree": 0}, "on_each_pair's_order": {"agree": 3, "disagree": 0}}, "all methods": {"on_each_member's_sign": {"agree": 3, "disagree": 0}, "on_each_pair's_order": {"agree": 3, "disagree": 0}}, "HSE06-D3(BJ) against r²SCAN+rVV10": {"on_each_member's_sign": {"agree": 3, "disagree": 0}, "on_each_pair's_order": {"agree": 3, "disagree": 0}, "mean_difference": -0.107, "mean_absolute_difference_as_percent_of_the_mean_size": 5.7, "mean_absolute_difference_in_changes_between_members_as_percent_of_their_mean_size": 7.6}, "rev-vdW-DF2 against r²SCAN+rVV10": {"on_each_member's_sign": {"agree": 3, "disagree": 0}, "on_each_pair's_order": {"agree": 3, "disagree": 0}, "mean_difference": -0.25, "mean_absolute_difference_as_percent_of_the_mean_size": 13.4, "mean_absolute_difference_in_changes_between_members_as_percent_of_their_mean_size": 9.8}, "RPBE against r²SCAN+rVV10": {"on_each_member's_sign": {"agree": 3, "disagree": 0}, "on_each_pair's_order": {"agree": 3, "disagree": 0}, "mean_difference": -0.283, "mean_absolute_difference_as_percent_of_the_mean_size": 15.2, "mean_absolute_difference_in_changes_between_members_as_percent_of_their_mean_size": 9.8}}}, {"quantity": "the largest rise on the whole way from the reactants to the products, any desorption included, in eV", "methods_and_checks": ["Plane-wave PAW DFT on slabs in the DFT code, with no zero-point terms. A learned potential proposed the structures, r²SCAN+rVV10 converged them, and any other method is a single point on those. This sort of step missed our check against measurements. Against 6 measured barriers to the desorption of H₂ from Si, Ge and diamond, and of HCl and HBr from Ge, with zero-point terms added and the lowest of our mechanisms for each, r²SCAN+rVV10 was off by 0.33 eV on average (15% of their mean size), and too high in 4. On the same structures the error was 0.34 eV (15%) in HSE06-D3(BJ), 0.43 eV (19%) in rev-vdW-DF2, 0.49 eV (21%) in RPBE. Of 8 differences over 0.3 eV between those cases, r²SCAN+rVV10 had the right sign in 8, and was off by 0.63 eV (39%) on average. Most of the references rest on desorption peaks with an assumed prefactor, and are uncertain by about 15%. The largest misses, on diamond, are each for one mechanism. RPBE has no dispersion term, so can put a state that dispersion binds, as it does a large adsorbed molecule, far too high. The methods' agreement is therefore also counted without it."], "members": [{"member": "at neighbouring atoms of two dimers in one row (Ge–Cl and Ge–H)", "note": "Its own record lists a doubt.", "r²SCAN+rVV10": 1.73, "HSE06-D3(BJ)": 1.67, "rev-vdW-DF2": 1.43, "RPBE": 1.11}, {"member": "at neighbouring atoms of two dimers in one row (Si–Cl and Ge–H)", "note": "Its own record lists a doubt.", "r²SCAN+rVV10": 2.17, "HSE06-D3(BJ)": 2.1, "rev-vdW-DF2": 1.85, "RPBE": 1.55}, {"member": "at neighbouring atoms of two dimers in one row (Si–Cl and Si–H)", "note": "Its own record lists a doubt.", "r²SCAN+rVV10": 2.65, "HSE06-D3(BJ)": 2.56, "rev-vdW-DF2": 2.38, "RPBE": 2.07}], "agreement": {"margin": 0.03, "all methods but RPBE": {"on_each_member's_sign": {"agree": 3, "disagree": 0}, "on_each_pair's_order": {"agree": 3, "disagree": 0}}, "all methods": {"on_each_member's_sign": {"agree": 3, "disagree": 0}, "on_each_pair's_order": {"agree": 3, "disagree": 0}}, "HSE06-D3(BJ) against r²SCAN+rVV10": {"on_each_member's_sign": {"agree": 3, "disagree": 0}, "on_each_pair's_order": {"agree": 3, "disagree": 0}, "mean_difference": -0.0733, "mean_absolute_difference_as_percent_of_the_mean_size": 3.4, "mean_absolute_difference_in_changes_between_members_as_percent_of_their_mean_size": 3.3}, "rev-vdW-DF2 against r²SCAN+rVV10": {"on_each_member's_sign": {"agree": 3, "disagree": 0}, "on_each_pair's_order": {"agree": 3, "disagree": 0}, "mean_difference": -0.297, "mean_absolute_difference_as_percent_of_the_mean_size": 13.6, "mean_absolute_difference_in_changes_between_members_as_percent_of_their_mean_size": 5.4}, "RPBE against r²SCAN+rVV10": {"on_each_member's_sign": {"agree": 3, "disagree": 0}, "on_each_pair's_order": {"agree": 3, "disagree": 0}, "mean_difference": -0.607, "mean_absolute_difference_as_percent_of_the_mean_size": 27.8, "mean_absolute_difference_in_changes_between_members_as_percent_of_their_mean_size": 4.3}}}, {"quantity": "the reaction energy, in eV", "methods_and_checks": ["Plane-wave PAW DFT on slabs in the DFT code, with no zero-point terms. A learned potential proposed the structures, r²SCAN+rVV10 converged them, and any other method is a single point on those. This sort of step missed our check against measurements. Against 6 measured barriers to the desorption of H₂ from Si, Ge and diamond, and of HCl and HBr from Ge, with zero-point terms added and the lowest of our mechanisms for each, r²SCAN+rVV10 was off by 0.33 eV on average (15% of their mean size), and too high in 4. On the same structures the error was 0.34 eV (15%) in HSE06-D3(BJ), 0.43 eV (19%) in rev-vdW-DF2, 0.49 eV (21%) in RPBE. Of 8 differences over 0.3 eV between those cases, r²SCAN+rVV10 had the right sign in 8, and was off by 0.63 eV (39%) on average. Most of the references rest on desorption peaks with an assumed prefactor, and are uncertain by about 15%. The largest misses, on diamond, are each for one mechanism. RPBE has no dispersion term, so can put a state that dispersion binds, as it does a large adsorbed molecule, far too high. The methods' agreement is therefore also counted without it."], "members": [{"member": "at neighbouring atoms of two dimers in one row (Ge–Cl and Ge–H)", "note": "Its own record lists a doubt.", "r²SCAN+rVV10": 1.73, "HSE06-D3(BJ)": 1.67, "rev-vdW-DF2": 1.43, "RPBE": 1.07}, {"member": "at neighbouring atoms of two dimers in one row (Si–Cl and Ge–H)", "note": "Its own record lists a doubt.", "r²SCAN+rVV10": 2.17, "HSE06-D3(BJ)": 2.1, "rev-vdW-DF2": 1.85, "RPBE": 1.48}, {"member": "at neighbouring atoms of two dimers in one row (Si–Cl and Si–H)", "note": "Its own record lists a doubt.", "r²SCAN+rVV10": 2.65, "HSE06-D3(BJ)": 2.56, "rev-vdW-DF2": 2.38, "RPBE": 2.02}], "agreement": {"margin": 0.03, "all methods but RPBE": {"on_each_member's_sign": {"agree": 3, "disagree": 0}, "on_each_pair's_order": {"agree": 3, "disagree": 0}}, "all methods": {"on_each_member's_sign": {"agree": 3, "disagree": 0}, "on_each_pair's_order": {"agree": 3, "disagree": 0}}, "HSE06-D3(BJ) against r²SCAN+rVV10": {"on_each_member's_sign": {"agree": 3, "disagree": 0}, "on_each_pair's_order": {"agree": 3, "disagree": 0}, "mean_difference": -0.0733, "mean_absolute_difference_as_percent_of_the_mean_size": 3.4, "mean_absolute_difference_in_changes_between_members_as_percent_of_their_mean_size": 3.3}, "rev-vdW-DF2 against r²SCAN+rVV10": {"on_each_member's_sign": {"agree": 3, "disagree": 0}, "on_each_pair's_order": {"agree": 3, "disagree": 0}, "mean_difference": -0.297, "mean_absolute_difference_as_percent_of_the_mean_size": 13.6, "mean_absolute_difference_in_changes_between_members_as_percent_of_their_mean_size": 5.4}, "RPBE against r²SCAN+rVV10": {"on_each_member's_sign": {"agree": 3, "disagree": 0}, "on_each_pair's_order": {"agree": 3, "disagree": 0}, "mean_difference": -0.66, "mean_absolute_difference_as_percent_of_the_mean_size": 30.2, "mean_absolute_difference_in_changes_between_members_as_percent_of_their_mean_size": 6.5}}}]}